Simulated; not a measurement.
{"formula": "Pd", "space_group": "Fm-3m", "property": "optical response and colour of a metal", "method": {"name": "r²SCAN", "program": "dft", "known_error": "In our tests on 21 metals, its reflectance near 633 nm missed the measured one by 4 percentage points in the median, but by 19 to 28 in copper, TiN and AuAl₂, and in an earlier test by 38 in VN."}, "notes": ["The spectrum is that of independent particles, without local fields or spin–orbit coupling. The free electrons' damping isn't calculated, but taken as 0.1 eV. The transitions between bands are smeared by 0.1 eV, and their lifetimes, which would smooth peaks and dips, are left out.", "A reflectance is a flat surface's at normal incidence, and the colour is that of its mirror reflection in daylight. They and ε are means over polarisations. The film is free-standing and has that mean ε, and the sunlight is AM1.5G. The sphere is far smaller than the wavelength, and a value for a range is a mean over photon energy.", "These are the figures of the magnetic order that is given, and can change much with that order. The plasma energy and colour can be far off if the moments are false.", "The lowest plasmon is taken as the first energy at which ε₁ rises through zero with an ε₂ under 2, or under 5 if that zero is sharp. The strongest peak of energy loss can lie far higher."], "caution": "The crystal's structure or ground state is in some doubt; see the notes after the results.", "structure": {"cell": {"a": 3.912}, "sites": [["Pd", "4a", 0, 0, 0]], "relaxed_in": "r²SCAN", "starting_structure": "a measured one from the Crystallography Open Database"}, "values": {"unscreened_plasma_energy_of_free_electrons_eV": 7.42, "lowest_plasmon_eV": 7.72, "interband_onset_eV": null, "reflectance_percent": {"450 nm": 70, "550 nm": 70, "633 nm": 73, "650 nm": 74}, "permittivity_at_633_nm": {"ε1": -17, "ε2": 19}, "interband_ε2": {"0.5 eV": 52, "0.75 eV": 48, "1 eV": 41, "1.25 eV": 34, "1.5 eV": 29, "2 eV": 18, "3 eV": 8.7, "5 eV": 5.0}, "plasmonic_quality_−ε1/ε2_at_633_nm": 0.89, "colour_CIELAB": {"L*": 87, "a*": 2, "b*": 1, "C*": 2}, "sunlight_absorbed_by_an_opaque_piece_percent": 24, "daylight_through_a_10_nm_film_percent": 22, "absorption_of_a_small_sphere_in_water_um2_per_um3": {"400 to 700 nm": 15, "700 to 1350 nm": 2.8}, "mean_interband_ε2_from_800_to_2500_nm": 40}, "measured": ["Measured: plasma energy 6.5 eV (crystalline, Drude fit).", "Measured: plasma energy 5.46 eV (Drude fit by eye to infrared optical constants).", "Measured: plasma energy 5.67 eV (from infrared Drude fit, optical)."], "ground_state": {"method": "r²SCAN", "program": "dft", "energy_above_hull_meV_per_atom": 0, "magnetic_order": "ferromagnetic"}, "notes_on_the_results": {"notes": ["With the transitions between bands, the lowest plasmon lies at 7.72 eV, where the mean ε₁ rises through zero and ε₂, with the free electrons' part, is 1.5.", "The mean ε₂ of the transitions between bands is already over 1 at 0.3 eV, the lowest energy that is looked at, so no onset is given. A clear window, in which it stays under 1 just above the plasmon, is looked for only where the plasmon lies under 5 eV.", "The absorption of a small sphere of it in water has no strong, clear peak between 0.5 and 5 eV, but rises to 104 μm² per μm³ by 5 eV. The sphere's plasmon needs ε₁ near −3.5 and a small ε₂.", "The remaining notes are on the crystal's structure and ground state.", "Learned potentials relaxed some other structures of this formula and put them higher, and DFT didn't calculate them, so one may still be lower.", "DFT often gives a metal weak moments that the real one lacks, so this one's may not be real."]}, "run_times": {"this_property": ["r²SCAN single point with independent-particle optics (1 atom, 24×24×24 k-mesh, 11 empty bands, spin-polarised): 48 s on 4 vCPUs (AMD EPYC)."]}}